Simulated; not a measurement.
{"material": "amorphous SiO₂/largely crystalline HfO₂ with an oxide layer of 75% P and 25% Pa", "family": "dipole layers between amorphous silica and largely crystalline hafnia", "design": {"dopant": "P", "codopant": "Pa", "share": 25}, "added_cations_1e14_per_cm2": {"P": 5.44, "Pa": 1.81}, "method": "Learned potentials made this structure. NEP89 quenched the two films, and PET-MAD relaxed them, and then, with every mass set to 25 u, melted the middle of the stack at 5000 K, held it at 3200 K for 4.5 ps, cooled it to 1400 K in 9 ps and then to 100 K, and relaxed it. r²SCAN at 500 eV (PAW, Γ point, dipole correction) then relaxed it for up to 12 steps, towards 0.12 eV/Å. Atoms tagged 0 stayed where the potentials put them, and those tagged 2 moved as one body. The undoped stacks' and crystalline oxides' values were calculated beforehand in the DFT code, with the same PAW files. A threshold shift is the vacuum step of a blank, which is the same stack with a layer of HfO₂, less this stack's. In trials with P alone, no chain of bonds joined the silica to the hafnia in 3 of 16 cells. The shift of such a cell is that of two separate faces with the oxide between them, and not of a bonded gate stack.", "check_against_measurements": "This method missed its check: for six elements, differences between mean shifts were 0.32 V off, where 0.25 was allowed and predicting no change gives 0.44. That supports a large change's direction, and not its size. The other quantities are unchecked. No measured shift was compared for P. No measured shift was compared for Pa.", "limits": "There is no silicon channel, gate metal or fixed charge, and the layer was put at the interface by hand. The potentials have no explicit long-range electrostatics. PET-MAD's energies favour large dipoles more than r²SCAN's do, so it probably exaggerates differences between layers. The slab's free faces can set its gap. The melt's height is fixed by an assumed volume for each oxide, which the added thickness mostly repeats.", "note": "This is one small glass. Its step scatters from glass to glass by 0.6 to 1.2 V, depending on the layer, so only the mean of many is a prediction. A state's shares are as the DFT code divides it among the atoms, and another division would give other shares.", "zero_of_the_shifts": "The blank only adds HfO₂ to HfO₂, which should shift nothing, yet its vacuum step lies 0.26 ± 0.05 V from that of the stack with no layer, for an unknown cause. So the zero of these shifts is unsure by about that much, and those from the blank were mostly more negative than the measured ones.", "threshold_shift_of_all_cells_V": {"mean": -0.594, "standard_error": 0.094, "cells": 126, "mean_from_the_stack_with_no_layer": -0.326}, "r2SCAN": {"vacuum_step_hafnia_less_silica_eV": -1.189, "slab_gap_eV": 2.564, "highest_filled_state_shares": {"O": 0.95, "Si": 0.0, "Hf": 0.05, "P": 0.0, "Pa": 0.0}, "lowest_empty_state_shares": {"O": 0.09, "Si": 0.0, "Hf": 0.0, "P": 0.0, "Pa": 0.91}, "threshold_shift_V": 0.273, "largest_force_left_eV_per_angstrom": 0.115, "dopants": {"P": {"effective_coordination_number": 3.81, "oxygen_bond_angstrom": 1.532, "share_of_its_oxygens_on_Si": 0.09, "share_of_its_oxygens_on_Hf": 0.59}, "Pa": {"effective_coordination_number": 4.81, "oxygen_bond_angstrom": 2.132, "share_of_its_oxygens_on_Si": 0.27, "share_of_its_oxygens_on_Hf": 0.27}}, "Si_O_Si_bridges": 45, "oxygens_on_one_Si": 6, "O_O_bonds": 0}, "structure_from_the_learned_potentials": {"cell_angstrom": [10.5, 10.5, 31.0], "elements": "O O O O O O O O O O Si O O Si O Si O Si Si Si O O Si O Si Si O O O O O O O O O Si Si Si Si O O O O Si Si Si Si O O O O O O Si O Si Si Si O Si Si O O O Si O O O O O O O O O Hf O O Hf O O O O Hf Hf O Hf Hf O O O O O O O Hf Hf Hf O O O Hf O O O O Hf O O O O O Hf Hf O O O O Hf O O O Hf Hf O O Hf Hf O O O Hf O Hf O O Hf Hf O Hf O Hf O O O O P O O O O Pa O O O O P Pa O P O P O O O O O O P O O O P", "tags": "1111110101100110011011001100011111101000000011001010110101000101010000002122121222221111211211111221122111122212122222112121221122222111112122111111111111111111111111111111", "positions_angstrom": [[2.002, 5.073, 12.236], [4.114, 6.702, 12.982], [9.625, 10.366, 11.278], [1.401, 0.49, 10.25], [10.064, 4.893, 11.287], [0.187, 4.051, 13.805], [4.453, 9.65, 7.104], [9.43, 0.578, 14.03], [8.537, 1.467, 6.655], [8.516, 6.896, 11.191], [3.592, 5.384, 12.15], [7.376, 3.233, 5.342], [0.946, 4.693, 7.344], [3.984, 2.462, 12.837], [5.643, 10.445, 10.78], [6.876, 3.673, 9.265], [5.668, 2.308, 6.867], [5.812, 0.08, 12.37], [1.741, 2.038, 10.624], [7.638, 4.477, 6.383], [7.582, 4.64, 10.331], [6.955, 2.117, 9.787], [7.037, 1.801, 6.127], [3.736, 7.984, 9.162], [9.335, 0.071, 15.587], [10.447, 10.33, 9.883], [4.227, 7.091, 6.756], [0.634, 2.072, 6.935], [2.06, 8.692, 7.237], [9.071, 8.632, 13.056], [4.348, 4.05, 12.7], [3.937, 5.705, 10.585], [7.375, 0.069, 12.67], [0.722, 2.671, 11.709], [5.005, 7.905, 20.217], [10.15, 5.696, 7.367], [8.329, 7.237, 12.779], [1.544, 3.213, 7.673], [5.978, 0.838, 9.514], [6.539, 0.26, 5.75], [0.088, 8.867, 9.069], [5.784, 6.479, 8.732], [7.687, 3.846, 7.881], [4.573, 2.698, 7.993], [5.329, 7.743, 12.634], [4.734, 6.932, 9.878], [0.469, 8.68, 7.487], [9.09, 5.178, 6.242], [5.528, 7.705, 11.027], [5.279, 3.87, 8.907], [5.048, 9.304, 13.044], [10.352, 9.984, 6.712], [3.137, 2.086, 11.478], [8.922, 10.196, 12.731], [9.738, 0.863, 8.842], [0.631, 4.191, 12.249], [5.798, 6.813, 7.125], [8.934, 5.564, 10.37], [4.536, 1.378, 8.949], [9.944, 0.983, 7.241], [3.575, 8.362, 7.574], [6.776, 7.322, 13.189], [6.461, 5.6, 6.296], [0.109, 8.283, 17.572], [6.073, 9.755, 6.966], [5.309, 1.537, 12.812], [9.519, 5.755, 8.861], [6.605, 8.215, 6.814], [3.15, 3.108, 7.332], [6.627, 10.364, 8.382], [1.504, 2.949, 9.261], [10.481, 7.232, 6.97], [4.644, 1.359, 23.841], [1.478, 5.644, 20.143], [1.142, 8.08, 25.23], [1.139, 9.334, 23.647], [5.51, 1.752, 17.627], [6.391, 5.496, 24.13], [7.738, 7.963, 21.378], [1.144, 6.609, 23.843], [6.39, 4.121, 25.6], [8.138, 9.336, 23.648], [9.892, 5.498, 24.13], [4.644, 2.829, 25.232], [1.178, 5.227, 17.683], [1.032, 4.302, 21.482], [0.412, 6.95, 19.042], [8.204, 1.567, 20.961], [8.141, 6.612, 23.84], [5.855, 6.275, 15.51], [9.914, 3.366, 20.484], [1.145, 4.083, 23.65], [4.872, 2.436, 20.227], [2.479, 2.927, 21.053], [3.826, 2.421, 16.278], [4.506, 3.915, 21.584], [4.506, 9.441, 21.415], [2.894, 1.681, 25.658], [2.891, 4.122, 25.609], [8.977, 6.337, 17.046], [1.246, 9.464, 21.4], [9.887, 1.682, 25.658], [2.894, 6.933, 25.658], [5.407, 3.908, 16.482], [4.83, 4.993, 19.951], [3.494, 6.653, 20.129], [2.825, 8.11, 21.512], [6.391, 9.373, 25.606], [8.142, 1.364, 23.832], [4.642, 6.611, 23.839], [2.929, 0.176, 21.967], [9.889, 0.246, 24.131], [2.888, 1.622, 19.518], [6.39, 6.93, 25.657], [9.892, 6.932, 25.656], [4.648, 9.335, 23.645], [4.639, 4.084, 23.649], [2.891, 0.247, 24.13], [3.041, 5.287, 21.978], [10.002, 10.409, 22.003], [1.141, 1.359, 23.847], [5.649, 3.528, 18.698], [4.643, 8.08, 25.23], [7.683, 10.05, 19.407], [2.892, 9.373, 25.599], [8.142, 2.83, 25.226], [2.951, 9.51, 17.968], [1.734, 10.423, 19.6], [8.142, 4.088, 23.644], [6.396, 1.679, 25.655], [8.141, 8.081, 25.231], [9.89, 4.124, 25.602], [6.394, 0.244, 24.13], [9.876, 5.519, 22.024], [2.294, 7.808, 18.893], [8.116, 9.916, 21.409], [8.033, 6.114, 21.45], [3.314, 3.46, 18.249], [1.142, 2.832, 25.234], [0.999, 2.277, 18.492], [2.893, 5.494, 24.135], [9.887, 9.374, 25.603], [0.026, 8.125, 20.513], [7.519, 3.531, 19.597], [3.591, 5.872, 17.922], [8.682, 2.595, 20.013], [7.89, 10.405, 16.247], [9.949, 3.34, 16.775], [7.662, 4.408, 15.518], [6.812, 5.323, 17.736], [9.853, 5.117, 15.37], [6.26, 10.412, 21.991], [10.164, 9.174, 15.379], [2.939, 1.0, 17.37], [4.735, 9.3, 17.058], [0.671, 8.305, 16.145], [6.384, 10.058, 17.916], [4.276, 10.401, 19.509], [6.391, 5.047, 16.064], [2.712, 4.166, 16.075], [2.636, 4.795, 17.487], [9.058, 1.877, 18.608], [2.043, 8.966, 16.194], [6.341, 5.212, 22.015], [10.303, 0.918, 16.664], [8.567, 6.194, 19.394], [0.719, 6.938, 15.482], [10.294, 2.143, 17.63], [3.45, 2.164, 14.356], [9.015, 6.172, 13.788], [7.121, 7.8, 17.98], [7.841, 6.511, 18.049]]}, "structure_after_r2SCAN": {"cell_angstrom": [10.5, 10.5, 31.0], "elements": "O O O O O O O O O O Si O O Si O Si O Si Si Si O O Si O Si Si O O O O O O O O O Si Si Si Si O O O O Si Si Si Si O O O O O O Si O Si Si Si O Si Si O O O Si O O O O O O O O O Hf O O Hf O O O O Hf Hf O Hf Hf O O O O O O O Hf Hf Hf O O O Hf O O O O Hf O O O O O Hf Hf O O O O Hf O O O Hf Hf O O Hf Hf O O O Hf O Hf O O Hf Hf O Hf O Hf O O O O P O O O O Pa O O O O P Pa O P O P O O O O O O P O O O P", "tags": "1111110101100110011011001100011111101000000011001010110101000101010000002122121222221111211211111221122111122212122222112121221122222111112122111111111111111111111111111111", "positions_angstrom": [[2.037, 4.981, 12.228], [4.144, 6.621, 12.962], [9.647, 10.393, 11.248], [1.432, 0.462, 10.195], [10.097, 4.85, 11.256], [0.181, 3.996, 13.769], [4.453, 9.65, 7.104], [9.37, 0.608, 13.945], [8.537, 1.467, 6.655], [8.533, 6.883, 11.136], [3.62, 5.322, 12.111], [7.376, 3.233, 5.342], [0.946, 4.693, 7.344], [4.003, 2.414, 12.759], [5.595, 10.418, 10.749], [6.876, 3.673, 9.265], [5.668, 2.308, 6.867], [5.788, 0.006, 12.336], [1.758, 2.005, 10.587], [7.638, 4.477, 6.383], [7.598, 4.617, 10.34], [6.951, 2.114, 9.793], [7.037, 1.801, 6.127], [3.736, 7.984, 9.162], [9.213, 0.101, 15.491], [10.463, 10.327, 9.861], [4.227, 7.091, 6.756], [0.634, 2.072, 6.935], [2.06, 8.692, 7.237], [9.11, 8.616, 12.976], [4.412, 3.988, 12.609], [3.915, 5.69, 10.549], [7.355, -0.033, 12.584], [0.738, 2.603, 11.692], [4.93, 7.892, 20.01], [10.15, 5.696, 7.367], [8.355, 7.227, 12.716], [1.544, 3.213, 7.673], [5.978, 0.838, 9.514], [6.539, 0.26, 5.75], [0.088, 8.867, 9.069], [5.784, 6.479, 8.732], [7.687, 3.846, 7.881], [4.573, 2.698, 7.993], [5.348, 7.676, 12.635], [4.726, 6.922, 9.871], [0.469, 8.68, 7.487], [9.09, 5.178, 6.242], [5.541, 7.659, 11.028], [5.279, 3.87, 8.907], [5.042, 9.235, 13.037], [10.352, 9.984, 6.712], [3.167, 2.05, 11.402], [8.914, 10.178, 12.666], [9.738, 0.863, 8.842], [0.652, 4.127, 12.217], [5.798, 6.813, 7.125], [8.953, 5.531, 10.361], [4.536, 1.378, 8.949], [9.944, 0.983, 7.241], [3.575, 8.362, 7.574], [6.814, 7.285, 13.176], [6.461, 5.6, 6.296], [0.024, 8.326, 17.469], [6.073, 9.755, 6.966], [5.31, 1.464, 12.809], [9.519, 5.755, 8.861], [6.605, 8.215, 6.814], [3.15, 3.108, 7.332], [6.627, 10.364, 8.382], [1.504, 2.949, 9.261], [10.481, 7.232, 6.97], [4.565, 1.342, 23.65], [1.403, 5.604, 19.929], [1.062, 8.063, 25.039], [1.06, 9.317, 23.456], [5.416, 1.729, 17.469], [6.311, 5.478, 23.939], [7.66, 7.937, 21.186], [1.065, 6.591, 23.652], [6.311, 4.103, 25.409], [8.059, 9.319, 23.456], [9.812, 5.48, 23.939], [4.564, 2.811, 25.041], [1.104, 5.199, 17.449], [0.96, 4.29, 21.296], [0.326, 6.926, 18.88], [8.095, 1.552, 20.831], [8.062, 6.594, 23.649], [5.66, 6.273, 15.404], [9.831, 3.327, 20.352], [1.065, 4.065, 23.459], [4.798, 2.429, 20.046], [2.399, 2.918, 20.87], [3.767, 2.396, 16.145], [4.426, 3.917, 21.401], [4.428, 9.42, 21.223], [2.814, 1.664, 25.467], [2.812, 4.104, 25.418], [8.945, 6.32, 16.925], [1.163, 9.447, 21.221], [9.807, 1.665, 25.466], [2.814, 6.915, 25.467], [5.387, 3.873, 16.322], [4.757, 4.98, 19.76], [3.42, 6.64, 19.937], [2.75, 8.096, 21.317], [6.312, 9.355, 25.415], [8.063, 1.346, 23.641], [4.562, 6.593, 23.648], [2.857, 0.167, 21.763], [9.81, 0.229, 23.94], [2.82, 1.6, 19.365], [6.311, 6.912, 25.466], [9.812, 6.914, 25.465], [4.568, 9.318, 23.454], [4.559, 4.066, 23.458], [2.812, 0.229, 23.939], [2.96, 5.281, 21.79], [9.923, 10.394, 21.809], [1.061, 1.341, 23.656], [5.586, 3.512, 18.533], [4.564, 8.063, 25.039], [7.514, 10.049, 19.254], [2.812, 9.356, 25.408], [8.062, 2.813, 25.035], [2.813, 9.502, 17.794], [1.646, 10.409, 19.42], [8.062, 4.071, 23.453], [6.317, 1.662, 25.464], [8.061, 8.063, 25.04], [9.811, 4.106, 25.411], [6.314, 0.226, 23.939], [9.816, 5.51, 21.835], [2.206, 7.781, 18.71], [8.033, 9.888, 21.235], [7.958, 6.093, 21.302], [3.246, 3.456, 18.07], [1.062, 2.814, 25.044], [0.931, 2.301, 18.331], [2.813, 5.476, 23.944], [9.807, 9.356, 25.412], [-0.051, 8.098, 20.346], [7.459, 3.509, 19.427], [3.514, 5.867, 17.738], [8.601, 2.562, 19.878], [7.762, 10.481, 16.14], [9.789, 3.329, 16.674], [7.599, 4.541, 15.348], [6.736, 5.343, 17.582], [9.831, 5.097, 15.281], [6.178, 10.374, 21.812], [9.966, 9.162, 15.301], [2.852, 0.993, 17.22], [4.615, 9.245, 16.91], [0.538, 8.34, 16.024], [6.233, 10.027, 17.766], [4.209, 10.377, 19.313], [6.292, 5.075, 15.917], [2.684, 4.162, 15.882], [2.575, 4.784, 17.292], [9.0, 1.812, 18.504], [1.892, 9.033, 16.012], [6.249, 5.198, 21.826], [10.228, 0.919, 16.538], [8.472, 6.17, 19.247], [0.601, 6.967, 15.377], [10.204, 2.134, 17.511], [3.377, 2.128, 14.233], [9.072, 6.136, 13.672], [7.1, 7.816, 17.797], [7.78, 6.508, 17.899]]}, "run_times": ["melt and quench of 2 cells with the learned potential PET-MAD, 64 runs (172 atoms): 2,131 to 17,304 s each on 4 vCPUs (AMD EPYC, Intel Xeon).", "r²SCAN relaxation, 128 runs (172 atoms): 285 to 2,963 s each on 16 vCPUs (AMD EPYC, Intel Xeon).", "HSE06 single point, 4 runs (172 atoms): 396 to 627 s each on 16 vCPUs (AMD EPYC)."]}